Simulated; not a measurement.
{"formula": "ScVAu4", "space_group": "P4/mmm", "property": "magnetocrystalline anisotropy and orbital moments", "method": {"name": "r²SCAN with spin–orbit coupling, in the projected form, by second variation, summed by tetrahedra", "program": "dft", "known_error": "On 20 ferromagnetic metals in our tests, given their measured structures and orders, it had the measured easy direction for 16 and the anisotropy constant within a factor of two for 10, but another order can reverse its sign. r²SCAN has no unique form for spins that can tilt. On 60 random magnets with small cells, in the DFT code but with smearing, older PAW data and coarser k-meshes, the spin–orbit part in its multicollinear form, which we trust less, differed from the projected form's by a median of 21%, and had the other sign for 6. In the projected form, second variation came within 10% of self-consistent runs for 56 of the 58 of those that had both."}, "notes": ["In the calculated order, spins are opposed in half of the V–V pairs at 3.49 Å and in all at 4.93 Å. The real crystal's pattern can be another.", "With so heavy an element, second variation can be a third off a self-consistent result.", "The anisotropy is for 0 K, and includes the dipolar energy. We haven't tested the orbital moments against measurements.", "The remaining notes are on the crystal's structure and ground state.", "r²SCAN can give a metal moments that are too large, or that the real one lacks, and can choose the wrong order."], "caution": "The crystal's structure or ground state is in some doubt; see the notes after the results.", "structure": {"cell": {"a": 3.486, "c": 8.632}, "sites": [["Sc", "1a", 0, 0, 0], ["V", "1d", 0.5, 0.5, 0.5], ["Au", "2g", 0, 0, 0.3404], ["Au", "2h", 0.5, 0.5, 0.1685]], "relaxed_in": "r²SCAN", "starting_structure": "a calculated one from the Open Quantum Materials Database"}, "values": {"anisotropy_constant_MJ_per_m3": 0.16, "anisotropy_energy_meV_per_magnetic_atom": 0.1, "easy_axis": "c", "hard_axis": "b", "direction_is_clear_of_the_k_point_error": true, "orbital_moments_μB": {"spins along c": {"V": 0.026}, "spins along a": {"V": -0.041}}}, "ground_state": {"method": "r²SCAN", "program": "dft", "energy_above_hull_meV_per_atom": 2, "magnetic_order": "antiferromagnetic"}, "notes_on_the_results": {"notes": ["Spin–orbit coupling is added to the collinear state by second variation. In r²SCAN the spin moments within atomic spheres are V ±2.24 μB.", "The easiest direction is c. Spins along a cost 0.103 meV per magnetic atom more, and along b, the hardest, 1.726. The barrier between the first two is K = 0.158 MJ/m³, to within about 0.029 from the k-points and how they are summed. The order has less symmetry than the crystal, and this is for the domain whose spins are reversed by the shortest step along b and kept by that along a.", "In meV per magnetic atom, the energy along a less that along c is made of +0.082 from spin–orbit coupling in second variation with smearing, +0.038 from removing the smearing and −0.016 from the dipolar fields between the atoms (without a sample's shape). Half the change in each element's spin–orbit energy is Sc +0.021, V −0.003, Au +0.101. That splits what two elements cause together equally between them, and would add up to the first part if second order were exact. Here the shares add up to +0.120, which is far from it, so they are at best a rough guide to which element causes the anisotropy.", "Orbital moments are means over a site's atoms, projected on orthogonalised (Löwdin) atomic orbitals, in second variation, and positive where parallel to the atom's spin.", "The dipolar part is summed over the spin density of the run without spin–orbit coupling. It leaves out each atom's field on itself, taking an atom to be all the points that lie nearest to it. With touching spheres as the atoms, it would be −0.017 meV per magnetic atom, in place of −0.016.", "In its projected form, r²SCAN sees the spin density only along the direction that is being tested, so a tilt of the spins away from that direction has no exchange field.", "The finest k-mesh has 2,048 points. The directions' energies are summed on it by tetrahedra, which have no smearing but converge more slowly with the k-mesh. The density, the spin and orbital moments and the elements' shares have a Gaussian smearing of 0.1 eV. The PAW data and the cutoff, of 462 eV, are the defaults of the DFT code.", "The remaining notes are on the crystal's structure and ground state.", "In its magnetic order, a distortion strains the crystal by up to 1.7%, which is averaged out in the structure that is given."]}, "run_times": {"this_property": ["r²SCAN single point (12 atoms, 256 k-points, spin-polarised): 27 s on 8 vCPUs (Intel Xeon).", "NumPy and SciPy, dipolar sum over the spin density: 6 s on 8 vCPUs (Intel Xeon).", "r²SCAN single point with force-theorem magnetic anisotropy, continued from the converged state, 2 runs (12 atoms, 256 k-points, spin-polarised): 76 s and 4.1 min (2,048-point k-mesh for the non-self-consistent bands) on 8 vCPUs (Intel Xeon).", "Together these used 47 vCPU-minutes."]}}